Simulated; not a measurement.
{"formula": "CsFe2S3", "space_group": "Cmcm", "property": "core-level shift in X-ray photoemission", "of": {"line": "Fe 2p", "reference": "LaFePO, in space group 129"}, "method": {"name": "r²SCAN without spin–orbit coupling, with a core electron lifted to the lowest empty level on one atom in a supercell of 48 atoms, and the valence electrons relaxed (ΔSCF). Our own script subtracts the reference crystal's result", "program": "VASP 6.6.1, with our DFT code and pydefect 0.10.1 for a charged supercell's images", "known_error": "Our only tests on magnets were ten lines of Fe, Co, Ni, NiO, Co₃Sn₂S₂, CuBi₂O₄ and VN (to which r²SCAN gives moments), of which divalent Cu's lay 1.9 eV below the measured one with the electron lifted as here, and the others from 0.7 below to 0.4 above, while in ionic oxides without moments most lines were about 1 eV too high."}, "notes": ["Counted from the valence band's top, as the known error's measurements of such crystals are too, a shift tells as much of that top as of the atom's charge. Counted from the Fermi level, as most spectra are, the line would lie higher by up to that top's real distance from the conduction band. The top is r²SCAN's, whose error differs between kinds of state, so a small shift between two crystals with unlike tops may be the functional's.", "A positive shift is a higher binding energy than the reference's. The initial-state part is from the level's depth in the ground state, and the screening part is positive where the hole is screened less well than in the reference. Satellites, vibrations and surfaces are left out.", "The reference was calculated at its structure as relaxed in r²SCAN.", "The remaining notes are on the crystal's structure and ground state.", "Without a U, the gap in r²SCAN+rVV10 of a compound with moments on an open d shell can be several times too narrow.", "r²SCAN+rVV10 can choose the wrong magnetic order, or give one to a crystal that really has none."], "caution": "Some of these results are doubtful; see the notes after them.", "structure": {"cell": {"a": 9.443, "b": 11.457, "c": 5.501}, "sites": [["Cs", "4c", 0, 0.1656, 0.25], ["Fe", "8e", 0.3594, 0, 0], ["S", "4c", 0, 0.614, 0.25], ["S", "8g", 0.2325, 0.8918, 0.25]], "relaxed_in": "r²SCAN+rVV10", "starting_structure": "a measured one from the Crystallography Open Database"}, "values": {"binding_energy_from_the_valence_band_top_eV": 707.81, "binding_energy_shift_eV": 1.01, "initial_state_part_eV": 0.51, "screening_part_eV": 0.5, "counted_from": "the valence band's top", "reference_counted_from": "the Fermi level"}, "ground_state": {"method": "r²SCAN+rVV10", "program": "our DFT code", "energy_above_hull_meV_per_atom": 0, "magnetic_order": "antiferromagnetic"}, "notes_on_the_results": {"notes": ["The spins were started in the crystal's antiferromagnetic order. The reference, LaFePO, is calculated with no moments allowed, so any shift includes what the moments themselves do. The calculated moment on Fe, if it is real, would split the line into a multiplet. That is left out, since the level is averaged over both spins, so a spectrum's tallest peak may lie elsewhere. The hole changes its atom's valence moment from 3.1 to 2.0 μB. A real line then has satellites, and this is the energy of its best screened part.", "In r²SCAN, whose gaps are usually too narrow, the hole pulls an empty level down to the valence band, and electrons fall into it. That makes the energy less sure than usual. With the core electron taken out, the supercell's charge then spreads through that band, and a point charge's correction for its periodic images doesn't apply. So the energy is a neutral supercell's, in which the core electron stays, and which has no such correction. That stands for photoemission with the lowered level filled, since taking an electron from the valence band's top, far from the hole, costs nothing on this scale. If a real hole pulls such a level down too, its line has satellites, and this is the energy of its best screened part.", "The level's depth is from the crystal's own cell, and the screening part from two runs of the supercell with the same settings, with the hole and without. There the hole's atom is a species of its own, and the others may have softer PAW files. The neutral supercell was run beside a charged one, and is taken since its energy is lower than that one's with the correction. Its valence band's top is placed by a further run of the crystal's own cell, with the other atoms' PAW files."]}, "run_times": {"this_property": ["Our DFT code, PBEsol+U DFPT permittivity and Born charges with their ground state (24 atoms, 36 k-points, further k-points of its own for the field's response, spin-polarised): 1.9 min on 16 vCPUs (AMD EPYC).", "pydefect, image-charge correction: 2 s on 4 vCPUs (AMD EPYC).", "Its runs, timed or not, include those on its reference."]}}